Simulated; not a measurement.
{"formula": "Ba2Pt3AuSi4", "space_group": "P-4m2", "property": "electric field gradients and quadrupole couplings", "method": {"name": "r²SCAN", "program": "dft", "known_error": "These runs use's own PAW data, which differ from the ground state's."}, "notes": ["The gradients are for atoms at rest. Vzz is the tensor's principal value of largest size. A coupling is the size of eQVzz/h, for the isotope's tabulated quadrupole moment Q (Stone, IAEA, INDC(NDS)-0833, 2021). A site's number counts its element's sites in the structure's order.", "Spin–orbit coupling is left out, which can move the gradients at and beside Pt and Au. In our tests it moved some heavy elements' by next to nothing, and Bi's in Bi₂Se₃ by over half."], "structure": {"cell": {"a": 4.441, "c": 10.139}, "sites": [["Ba", "2g", 0, 0.5, 0.2554], ["Pt", "1a", 0, 0, 0], ["Pt", "2g", 0, 0.5, 0.6143], ["Au", "1b", 0.5, 0.5, 0], ["Si", "1c", 0.5, 0.5, 0.5], ["Si", "1d", 0, 0, 0.5], ["Si", "2g", 0, 0.5, 0.8733]], "relaxed_in": "r²SCAN", "starting_structure": "a guess, made by putting other elements into a known structure and scaling its cell"}, "values": {"sites": {"Ba": {"Vzz_1e21_V_per_m2": 2.5, "asymmetry": 0.31, "isotope": "137Ba", "quadrupole_coupling_size_MHz": 14.3, "highest_NQR_line_MHz": 7.25}, "Pt1": {"Vzz_1e21_V_per_m2": 8.67, "asymmetry": 0.0}, "Pt2": {"Vzz_1e21_V_per_m2": 2.44, "asymmetry": 0.69}, "Au": {"Vzz_1e21_V_per_m2": 7.04, "asymmetry": 0.0, "Vzz_axis": "along c", "isotope": "197Au", "quadrupole_coupling_size_MHz": 93.2, "highest_NQR_line_MHz": 46.6}, "Si1": {"Vzz_1e21_V_per_m2": -3.13, "asymmetry": 0.0}, "Si2": {"Vzz_1e21_V_per_m2": -3.05, "asymmetry": 0.0}, "Si3": {"Vzz_1e21_V_per_m2": -0.32, "asymmetry": 0.64}}}, "ground_state": {"method": "r²SCAN", "program": "dft", "energy_above_hull_meV_per_atom": 142, "magnetic_order": "none"}, "notes_on_the_results": {"notes": ["By Löwdin's projections in the DFT code, Au's d orbitals hold 9.55 electrons, and dxy + dx²−y² − (dxz + dyz)/2 − dz² is 0.00, with z along the axis of Vzz. These counts move charge from anions to cations, so they compare only between sites with like neighbours, and to about 0.03 electron. A positive imbalance makes Vzz more positive, but uneven p orbitals, which aren't counted, often outweigh it.", "The gradient at Pt1 and Pt2 is what is left of large parts that cancel.", "The gradient at Au is less sure than the known error says. Those of linear gold(I) were 11 to 38% too small, and those of square-planar gold(III) up to 1.9 mm/s off, most of all where the measured one is near zero.", "At Ba, Pt1, Pt2, Si1, Si2 and Si3, a coarser mesh of k-points may change the gradient by up to a quarter, or by 0.04 × 10²¹ V/m² where it is small.", "We haven't compared a gradient at Pt1 and Pt2 with measurement, so the known error doesn't cover it."]}, "run_times": {"this_property": ["r²SCAN single point with electric field gradients (10 atoms, 1,960 k-points): 3.1 min on 4 vCPUs (Intel Xeon).", "r²SCAN single point with electric field gradients on a coarser k-mesh as a check (10 atoms, 968 k-points): 76 s on 4 vCPUs (Intel Xeon).", "r²SCAN single point (10 atoms, 432 k-points): 35 s on 4 vCPUs (AMD EPYC).", "Together these used 20 vCPU-minutes."]}}